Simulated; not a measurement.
{"material": "amorphous SiO₂/largely crystalline HfO₂ with an oxide layer of 75% U and 25% B", "family": "dipole layers between amorphous silica and largely crystalline hafnia", "design": {"dopant": "U", "codopant": "B", "share": 25}, "added_cations_1e14_per_cm2": {"B": 1.81, "U": 5.44}, "method": "Learned potentials made this structure. NEP89 quenched the two films, and PET-MAD relaxed them, and then, with every mass set to 25 u, melted the middle of the stack at 5000 K, held it at 3200 K for 4.5 ps, cooled it to 1400 K in 9 ps and then to 100 K, and relaxed it. r²SCAN at 500 eV (PAW, Γ point, dipole correction) then relaxed it for up to 12 steps, towards 0.12 eV/Å. Atoms tagged 0 stayed where the potentials put them, and those tagged 2 moved as one body. The undoped stacks' and crystalline oxides' values were calculated beforehand in the DFT code, with the same PAW files. A threshold shift is the vacuum step of a blank, which is the same stack with a layer of HfO₂, less this stack's.", "check_against_measurements": "This method missed its check: for six elements, differences between mean shifts were 0.32 V off, where 0.25 was allowed and predicting no change gives 0.44. That supports a large change's direction, and not its size. The other quantities are unchecked. No measured shift was compared for B. No measured shift was compared for U.", "limits": "There is no silicon channel, gate metal or fixed charge, and the layer was put at the interface by hand. The potentials have no explicit long-range electrostatics. PET-MAD's energies favour large dipoles more than r²SCAN's do, so it probably exaggerates differences between layers. The slab's free faces can set its gap. The melt's height is fixed by an assumed volume for each oxide, which the added thickness mostly repeats.", "note": "This is one small glass. Its step scatters from glass to glass by 0.6 to 1.2 V, depending on the layer, so only the mean of many is a prediction. A state's shares are as the DFT code divides it among the atoms, and another division would give other shares.", "zero_of_the_shifts": "The blank only adds HfO₂ to HfO₂, which should shift nothing, yet its vacuum step lies 0.26 ± 0.05 V from that of the stack with no layer, for an unknown cause. So the zero of these shifts is unsure by about that much, and those from the blank were mostly more negative than the measured ones.", "threshold_shift_of_all_cells_V": {"mean": -0.336, "standard_error": 0.064, "cells": 117, "mean_from_the_stack_with_no_layer": -0.076}, "r2SCAN": {"vacuum_step_hafnia_less_silica_eV": -0.88, "slab_gap_eV": 1.118, "highest_filled_state_shares": {"O": 0.96, "Si": 0.0, "Hf": 0.04, "U": 0.0, "B": 0.0}, "lowest_empty_state_shares": {"O": 0.09, "Si": 0.0, "Hf": 0.0, "U": 0.9, "B": 0.0}, "threshold_shift_V": -0.8, "largest_force_left_eV_per_angstrom": 0.084, "dopants": {"B": {"effective_coordination_number": 2.98, "oxygen_bond_angstrom": 1.382, "share_of_its_oxygens_on_Si": 0.0, "share_of_its_oxygens_on_Hf": 0.5}, "U": {"effective_coordination_number": 4.45, "oxygen_bond_angstrom": 2.011, "share_of_its_oxygens_on_Si": 0.2, "share_of_its_oxygens_on_Hf": 0.4}}, "Si_O_Si_bridges": 45, "oxygens_on_one_Si": 6, "O_O_bonds": 0}, "structure_from_the_learned_potentials": {"cell_angstrom": [10.5, 10.5, 30.0], "elements": "O O Si O O Si O Si Si O O O Si O O O O O O O O O O Si O O O O O Si Si O Si Si O O O O Si O O O O Si Si O Si Si Si O O Si Si O Si O O O Si O O O Si O Si O O Si O O O Si O O Hf O O O Hf O Hf O O O O O O Hf O O Hf O O O O O Hf O Hf O Hf O Hf O Hf Hf O Hf Hf Hf O Hf O O Hf O O Hf O Hf O Hf O O O O O O O O Hf Hf O Hf O O O O Hf O Hf O O O O O O O O O O O U U O O O O O O U O O O U U O O B U O B O", "tags": "10111001000001111011110001100110010111100010001010000010110100100001101012122121121112211211112112221122221222212121212211221221111211122221121211111111111111111111111111111", "positions_angstrom": [[6.824, 6.461, 10.796], [4.267, 9.809, 8.726], [3.368, 1.452, 11.561], [6.288, 7.613, 16.61], [2.126, 2.281, 12.148], [1.011, 0.326, 6.679], [6.202, 9.382, 6.806], [7.631, 10.198, 12.219], [4.406, 6.244, 7.148], [1.91, 1.123, 5.578], [3.037, 5.492, 7.539], [6.726, 3.792, 5.118], [10.164, 8.204, 6.566], [1.125, 6.489, 9.82], [10.012, 2.397, 11.409], [3.995, 6.599, 18.67], [0.993, 4.578, 11.62], [7.624, 4.59, 7.536], [2.701, 8.635, 10.238], [0.461, 3.321, 13.82], [8.677, 1.852, 14.937], [2.769, 0.815, 10.193], [8.337, 10.475, 7.797], [10.288, 6.881, 9.108], [7.386, 8.302, 8.845], [1.988, 4.011, 9.311], [7.509, 8.742, 11.562], [5.408, 3.419, 7.4], [9.9, 5.67, 8.102], [4.824, 0.197, 13.78], [5.886, 6.358, 12.128], [10.489, 1.35, 7.385], [3.357, 1.663, 6.104], [1.85, 5.19, 10.414], [8.288, 2.269, 6.465], [4.72, 2.368, 11.427], [3.195, 5.954, 10.876], [7.466, 2.987, 11.652], [7.715, 7.718, 10.324], [9.252, 4.658, 5.614], [2.946, 2.609, 7.386], [0.332, 9.541, 5.953], [4.754, 7.532, 11.928], [2.288, 4.052, 7.714], [7.985, 3.82, 6.146], [8.599, 2.178, 9.1], [8.548, 2.12, 10.756], [4.647, 9.438, 7.185], [2.787, 9.983, 9.292], [0.233, 6.815, 5.932], [1.908, 10.267, 7.904], [6.268, 4.406, 8.39], [8.918, 1.454, 7.703], [4.84, 5.424, 5.782], [5.92, 3.46, 11.353], [10.433, 8.205, 8.181], [2.253, 7.807, 12.629], [6.151, 3.778, 9.802], [7.622, 9.087, 7.46], [9.23, 7.179, 10.274], [4.16, 0.255, 6.332], [5.475, 5.844, 8.356], [0.737, 3.104, 12.259], [4.175, 7.852, 6.938], [10.364, 5.351, 6.57], [8.543, 8.26, 6.407], [1.026, 4.237, 6.713], [3.218, 7.533, 11.354], [0.665, 1.187, 15.997], [4.233, 2.712, 5.188], [6.383, 0.074, 13.188], [5.255, 3.833, 5.804], [1.121, 7.414, 16.514], [6.676, 0.698, 24.821], [6.493, 2.476, 20.593], [6.679, 4.197, 24.831], [1.425, 0.695, 24.822], [3.367, 9.508, 17.835], [2.72, 9.438, 24.453], [0.876, 6.318, 18.902], [4.993, 5.881, 20.348], [9.446, 2.445, 23.062], [5.471, 0.618, 21.154], [2.525, 7.767, 20.446], [7.934, 0.791, 20.555], [9.118, 7.697, 24.874], [6.724, 5.944, 22.87], [4.151, 0.566, 19.1], [9.652, 1.026, 18.96], [6.721, 9.447, 22.864], [1.534, 5.861, 20.771], [0.13, 0.636, 21.282], [5.624, 7.707, 21.131], [8.528, 9.318, 19.568], [6.725, 2.454, 22.868], [10.5, 7.666, 21.15], [5.045, 5.952, 17.075], [1.473, 5.941, 22.87], [2.723, 2.441, 24.455], [6.677, 7.698, 24.823], [6.588, 9.462, 20.648], [6.094, 5.273, 18.736], [7.972, 9.444, 24.448], [4.193, 9.44, 23.062], [0.059, 0.695, 23.348], [7.973, 2.443, 24.452], [1.083, 2.762, 19.355], [7.973, 5.944, 24.455], [2.722, 5.939, 24.457], [0.058, 7.694, 23.349], [3.866, 7.691, 24.88], [2.353, 7.746, 18.158], [3.871, 4.19, 24.882], [1.658, 3.794, 16.339], [5.307, 7.692, 23.352], [2.788, 0.326, 20.424], [4.195, 5.942, 23.069], [8.116, 4.626, 18.094], [1.424, 7.691, 24.825], [0.062, 4.195, 23.352], [8.52, 6.106, 19.412], [1.457, 9.483, 20.757], [9.117, 0.692, 24.873], [9.444, 9.445, 23.056], [8.236, 3.322, 19.886], [3.865, 0.686, 24.875], [1.475, 2.451, 22.868], [9.821, 3.607, 17.328], [0.173, 4.271, 21.233], [5.645, 9.611, 18.933], [4.982, 9.122, 16.658], [5.312, 4.194, 23.356], [0.919, 9.349, 14.617], [9.972, 2.457, 20.612], [0.794, 9.028, 18.878], [4.198, 2.444, 23.068], [1.471, 9.442, 22.866], [9.121, 4.192, 24.876], [5.307, 0.692, 23.35], [5.635, 4.156, 21.241], [9.767, 7.558, 19.288], [1.428, 4.194, 24.83], [3.22, 5.021, 20.605], [9.445, 5.944, 23.066], [5.469, 4.779, 12.166], [8.681, 4.256, 14.819], [5.882, 0.471, 16.617], [4.505, 9.42, 14.724], [9.067, 6.208, 16.877], [9.183, 10.025, 16.802], [9.029, 10.339, 13.113], [3.683, 7.42, 16.352], [0.313, 4.719, 15.436], [9.359, 10.389, 15.066], [3.02, 1.614, 17.698], [3.815, 0.207, 12.504], [6.85, 5.209, 16.274], [2.237, 5.833, 14.606], [7.962, 0.626, 10.956], [4.495, 1.544, 14.642], [0.962, 2.004, 17.625], [6.639, 6.608, 13.558], [5.282, 2.216, 19.067], [4.416, 4.169, 16.377], [1.847, 7.682, 14.66], [5.428, 2.421, 16.346], [10.182, 6.224, 14.436], [7.025, 2.954, 17.368], [8.0, 3.055, 14.801], [7.86, 6.584, 15.272], [8.504, 8.332, 14.771], [8.787, 0.206, 19.611], [6.659, 3.017, 14.682]]}, "structure_after_r2SCAN": {"cell_angstrom": [10.5, 10.5, 30.0], "elements": "O O Si O O Si O Si Si O O O Si O O O O O O O O O O Si O O O O O Si Si O Si Si O O O O Si O O O O Si Si O Si Si Si O O Si Si O Si O O O Si O O O Si O Si O O Si O O O Si O O Hf O O O Hf O Hf O O O O O O Hf O O Hf O O O O O Hf O Hf O Hf O Hf O Hf Hf O Hf Hf Hf O Hf O O Hf O O Hf O Hf O Hf O O O O O O O O Hf Hf O Hf O O O O Hf O Hf O O O O O O O O O O O U U O O O O O O U O O O U U O O B U O B O", "tags": "10111001000001111011110001100110010111100010001010000010110100100001101012122121121112211211112112221122221222212121212211221221111211122221121211111111111111111111111111111", "positions_angstrom": [[6.825, 6.398, 10.766], [4.267, 9.809, 8.726], [3.345, 1.392, 11.543], [6.17, 7.355, 16.495], [2.109, 2.208, 12.164], [1.011, 0.326, 6.679], [6.202, 9.382, 6.806], [7.59, 10.135, 12.185], [4.406, 6.244, 7.148], [1.91, 1.123, 5.578], [3.037, 5.492, 7.539], [6.726, 3.792, 5.118], [10.164, 8.204, 6.566], [1.102, 6.463, 9.852], [9.991, 2.344, 11.42], [3.806, 6.21, 18.485], [0.996, 4.519, 11.621], [7.624, 4.59, 7.536], [2.702, 8.601, 10.21], [0.422, 3.236, 13.817], [8.595, 1.578, 15.024], [2.732, 0.798, 10.167], [8.337, 10.475, 7.797], [10.288, 6.881, 9.108], [7.386, 8.302, 8.845], [1.958, 3.98, 9.299], [7.456, 8.685, 11.535], [5.408, 3.419, 7.4], [9.9, 5.67, 8.102], [4.765, 0.003, 13.702], [5.87, 6.293, 12.085], [10.489, 1.35, 7.385], [3.357, 1.663, 6.104], [1.829, 5.148, 10.405], [8.288, 2.269, 6.465], [4.698, 2.305, 11.413], [3.209, 5.889, 10.798], [7.442, 2.95, 11.637], [7.699, 7.675, 10.302], [9.252, 4.658, 5.614], [2.946, 2.609, 7.386], [0.332, 9.541, 5.953], [4.739, 7.468, 11.887], [2.288, 4.052, 7.714], [7.985, 3.82, 6.146], [8.599, 2.178, 9.1], [8.53, 2.085, 10.751], [4.647, 9.438, 7.185], [2.78, 9.963, 9.278], [0.233, 6.815, 5.932], [1.908, 10.267, 7.904], [6.268, 4.406, 8.39], [8.918, 1.454, 7.703], [4.84, 5.424, 5.782], [5.892, 3.403, 11.332], [10.433, 8.205, 8.181], [2.211, 7.64, 12.554], [6.125, 3.742, 9.786], [7.622, 9.087, 7.46], [9.222, 7.165, 10.271], [4.16, 0.255, 6.332], [5.475, 5.844, 8.356], [0.728, 3.045, 12.252], [4.175, 7.852, 6.938], [10.364, 5.351, 6.57], [8.543, 8.26, 6.407], [1.026, 4.237, 6.713], [3.214, 7.463, 11.285], [0.636, 1.071, 15.729], [4.233, 2.712, 5.188], [6.333, -0.028, 13.145], [5.255, 3.833, 5.804], [1.067, 6.804, 16.378], [6.395, 0.283, 24.644], [6.221, 2.076, 20.443], [6.398, 3.782, 24.653], [1.144, 0.281, 24.644], [3.16, 9.149, 17.656], [2.439, 9.023, 24.275], [0.641, 5.944, 18.725], [4.696, 5.494, 20.222], [9.165, 2.031, 22.884], [5.193, 0.205, 20.951], [2.315, 7.389, 20.235], [7.672, 0.403, 20.414], [8.836, 7.283, 24.696], [6.443, 5.529, 22.692], [3.902, 0.156, 19.007], [9.367, 0.702, 18.814], [6.44, 9.033, 22.686], [1.199, 5.459, 20.609], [-0.153, 0.204, 21.103], [5.351, 7.323, 20.951], [8.284, 8.955, 19.366], [6.444, 2.039, 22.69], [10.289, 7.285, 20.951], [4.929, 5.657, 16.928], [1.192, 5.527, 22.692], [2.442, 2.027, 24.278], [6.396, 7.284, 24.645], [6.35, 9.051, 20.49], [5.934, 4.978, 18.624], [7.691, 9.029, 24.27], [3.912, 9.025, 22.884], [-0.222, 0.281, 23.17], [7.692, 2.029, 24.274], [0.854, 2.33, 19.262], [7.692, 5.53, 24.277], [2.44, 5.524, 24.279], [-0.223, 7.28, 23.171], [3.585, 7.277, 24.702], [2.166, 7.373, 18.087], [3.59, 3.775, 24.704], [1.54, 3.529, 16.371], [5.026, 7.277, 23.174], [2.517, -0.099, 20.284], [3.914, 5.527, 22.891], [7.913, 4.359, 18.15], [1.143, 7.276, 24.647], [-0.22, 3.78, 23.174], [8.35, 5.727, 19.505], [1.158, 9.063, 20.604], [8.836, 0.277, 24.695], [9.163, 9.031, 22.878], [7.964, 2.957, 19.782], [3.584, 0.272, 24.697], [1.194, 2.037, 22.691], [9.695, 3.426, 17.259], [-0.105, 3.861, 21.053], [5.418, 9.221, 18.76], [4.83, 8.841, 16.536], [5.031, 3.779, 23.178], [0.864, 9.004, 14.644], [9.698, 2.037, 20.504], [0.576, 8.632, 18.688], [3.916, 2.029, 22.89], [1.19, 9.028, 22.688], [8.84, 3.778, 24.698], [5.026, 0.277, 23.172], [5.325, 3.738, 21.046], [9.513, 7.182, 19.0], [1.147, 3.78, 24.652], [2.911, 4.665, 20.4], [9.164, 5.53, 22.888], [5.431, 4.724, 12.137], [8.632, 3.99, 14.823], [5.776, 0.158, 16.528], [4.433, 9.194, 14.588], [8.895, 6.197, 17.008], [9.468, 9.817, 16.731], [9.009, 10.202, 13.053], [3.604, 7.102, 16.117], [0.203, 4.518, 15.483], [9.453, 10.182, 14.984], [2.72, 1.245, 17.626], [3.781, 0.094, 12.414], [6.814, 4.988, 16.191], [2.096, 5.478, 14.351], [7.929, 0.594, 10.949], [4.407, 1.317, 14.606], [0.748, 1.698, 17.498], [6.618, 6.515, 13.523], [5.052, 1.814, 18.86], [4.351, 3.877, 16.27], [1.816, 7.319, 14.556], [5.347, 2.116, 16.302], [10.021, 6.072, 14.456], [6.931, 2.653, 17.294], [7.936, 2.794, 14.825], [7.788, 6.446, 15.263], [8.292, 8.288, 14.878], [8.524, -0.157, 19.453], [6.602, 2.738, 14.65]]}, "run_times": ["melt and quench of 2 cells with the learned potential PET-MAD, 64 runs (173 atoms): 2,401 to 6,276 s each on 4 vCPUs (AMD EPYC, Intel Xeon).", "r²SCAN relaxation, 126 runs (173 atoms): 574 to 7,458 s each on 16 vCPUs (AMD EPYC, Intel Xeon).", "HSE06 single point, 4 runs (173 atoms): 693 to 2,666 s each on 16 vCPUs (AMD EPYC, Intel Xeon)."]}